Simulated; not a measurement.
{"formula": "MgF2", "space_group": "P4_2/mnm", "property": "the elastic constants, and the bulk, shear and Young's moduli", "method": {"name": "small strains, starting from the crystal as relaxed in PBE+D3", "program": "our DFT code", "run_in": "PBE+D3", "as_run": ["Our DFT code strained the relaxed crystal, in PBE+D3."], "in_general": "The cell is strained slightly along each independent direction, its atoms are relaxed, and the elastic constants are read from the stresses, in the ground state's own method and magnetic order. The moduli are Hill's means for a dense polycrystal at 0 K. They say how a perfect crystal gives at first, and nothing of when it yields or breaks. Our DFT code, VASP or ABINIT gives the forces and stresses, and our own scripts fit the constants to them. Outside our DFT code they also relax the atoms, and they correct VASP's stress for its cutoff."}, "notes": ["Our DFT code strained the relaxed crystal, in PBE+D3."], "structure": {"cell": {"a": 4.658, "c": 3.076}, "sites": [["Mg", "2a", 0, 0, 0], ["F", "4f", 0.3031, 0.3031, 0]], "relaxed_in": "PBE+D3", "starting_structure": "a measured one from the Crystallography Open Database"}, "values": {"bulk_modulus_in_GPa": 97, "shear_modulus_in_GPa": 51, "Young's_modulus_in_GPa": 129}, "notes_on_the_results": {"notes": ["Elastic constants in GPa (atoms relaxed under strains of about 1%, x along a and y in the plane of a and b): C₁₁ = 132, C₁₂ = 87.5, C₁₃ = 60.6, C₃₃ = 193, C₄₄ = 52.1, C₆₆ = 93.6.", "A polycrystal, by Hill's mean: bulk modulus 96.7 GPa, shear modulus 50.5 GPa, Young's modulus 129 GPa, Poisson's ratio 0.28."]}, "run_times": {"this_calculation": ["Our DFT code, PBE+D3 relaxation in a fixed cell for the elastic constants, 4 runs (6 atoms, 300 k-points): from 12 s (3 steps) to 25 s (5 steps) on 4 vCPUs (Intel Xeon), summing to 64 s."]}}